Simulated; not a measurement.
{"formula": "Sc2GeO5", "space_group": "C2/c", "property": "surface energy and band edges", "of": {"face": "(1 1 0)", "termination": "O, with Ge at 0.23 Å beneath it as cut"}, "method": {"name": "r²SCAN on a slab, with HSE06 for the band edges that are marked so", "program": "dft", "known_error": "In our tests on ten faces, ionisation energies were on average 0.4 eV off in HSE06 and 0.8 in r²SCAN, and up to 1.1 and 1.7 too low (MgO), and seven faces' affinities 0.3 and 0.4 eV off on average, and up to 0.9 and 1.2; the surface energy is untested."}, "notes": ["The band edges are the crystal's own, and leave out the face's states in the gap.", "The cut breaks 8.6 Sc–O (2.09 to 2.23 Å) and 2.9 Ge–O (1.75 Å) bonds per nm², for the two new faces together.", "The slab is bare and stoichiometric. A learned potential (PET-OMat) chose its cut and starting positions, from which r²SCAN relaxed it, with its middle held. A reconstruction may have been missed.", "The remaining notes are on the crystal's structure and ground state.", "A crystal with this formula and space group has been made, but this one began from another, predicted structure, and needn't have the same arrangement of atoms.", "The gap in r²SCAN is typically 20 to 30% too narrow, by our tests."], "caution": "Some of these results are doubtful; see the notes after them.", "values": {"surface_energy_J_per_m2": 1.04, "ionisation_energy_eV": 7.98, "electron_affinity_eV": 2.94, "ionisation_energy_hse06_eV": 8.69, "electron_affinity_hse06_eV": 2.58, "gap_at_face_eV": 4.45, "filled_surface_states_above_valence_top_eV": 0.59, "tensile_surface_stress_averaged_over_directions_N_per_m": 1.9, "outer_atoms_move_out_from_slab_middle_A": {"O": -0.19}}, "structure": {"cell": {"a": 13.959, "b": 6.533, "c": 10.139, "beta": 120.41}, "sites": [["Sc", "8f", 0.0476, 0.2521, -0.0041], ["Sc", "8f", 0.1384, 0.3808, 0.3477], ["Ge", "8f", 0.1824, 0.1022, 0.8117], ["O", "8f", 0.0108, 0.4025, 0.3894], ["O", "8f", 0.0748, 0.0344, 0.6302], ["O", "8f", 0.131, 0.3058, 0.8701], ["O", "8f", 0.1981, 0.3346, 0.1933], ["O", "8f", 0.2028, 0.0902, 0.4412]], "relaxed_in": "r²SCAN", "starting_structure": "a calculated one from the Alexandria database", "slab": {"atoms": 96, "thickness_A": 17.2, "surface_cell": {"a": 7.71, "b": 9.52, "gamma": 108.7}}}, "ground_state": {"method": "r²SCAN", "program": "dft", "energy_above_hull_meV_per_atom": 44, "magnetic_order": "none"}, "notes_on_the_results": {"notes": ["Relaxing forms new Ge–O bonds of 1.93 Å in place of severed ones.", "It moves Ge atoms by up to 1.1 Å, so the values are of a face that has rearranged, and may no longer end as it was cut.", "The remaining notes are on the crystal's structure and ground state.", "The crystal lies 44 meV per atom above another structure of this formula, one from the Materials Project in space group C2/c too but with its atoms arranged differently."]}, "run_times": {"this_property": ["The learned potential PET-OMat, first guess at the structure, which DFT may not use (32 atoms): 13 s on 4 vCPUs (AMD EPYC).", "The learned potential PET-OMat, screening and relaxations of candidate slabs, 4 runs: from 4.0 min (at most 128 atoms, 1 face) to 24 min (at most 128 atoms, 13 faces) on 16 vCPUs, summing to 38 min.", "r²SCAN relaxation in a fixed cell, 8 runs (cell with vacuum): from 31 s (64 atoms, 9 k-points, 6 steps) to 87 s (160 atoms, 6 k-points, 5 steps) on 16 vCPUs, summing to 6.8 min.", "r²SCAN single point, 14 runs: from 10 s (32 atoms, 45 k-points) to 86 s (160 atoms, 8 k-points, cell with vacuum) on 16 vCPUs, summing to 6.6 min.", "r²SCAN single point, 2 runs (32 atoms): 26 s (40 k-points) and 26 s (36 k-points) on 4 vCPUs (Intel Xeon).", "r²SCAN single point with band energies, 4 runs (cell with vacuum): from 76 s (96 atoms, 12 k-points, bands at 20 k-points) to 2.9 min (160 atoms, 8 k-points, bands at 14 k-points) on 16 vCPUs (AMD EPYC), summing to 7.0 min.", "r²SCAN single point with band energies, 2 runs (32 atoms, bands at 1 k-point): 15 s (16 k-points) and 18 s (24 k-points) on 4 vCPUs.", "HSE06 single point with band energies (32 atoms, 16 k-points, bands at 3 k-points): 31 s on 16 vCPUs (AMD EPYC).", "HSE06 single point, 4 runs (cell with vacuum): from 45 s (64 atoms, 4 k-points) to 78 s (96 atoms, 2 k-points) on 16 vCPUs (AMD EPYC), summing to 4.0 min.", "Together these used 17 vCPU-hours.", "These runs were for 4 cuts of its faces together."]}}